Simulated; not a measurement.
{"formula": "La6Cu2Al", "space_group": "Immm", "property": "plasma frequency and Fermi velocity", "method": {"name": "r²SCAN", "program": "The DFT code and BoltzTraP2 26.3.1", "known_error": "In our tests on 28 metals, its plasma frequencies missed the measured ones by 13% in the median and were mostly too high, most of all in the magnets Fe and FeSn, at 1.7 and 2.6 times the measured."}, "notes": ["BoltzTraP2 interpolated the bands from 1148 irreducible k-points. The sums over the Fermi surface are at 300 K, without spin–orbit coupling. The plasma frequency is Drude's, unscreened. All electrons are taken to have one mean free path λ, which isn't calculated. Correlations that make electrons heavier are left out."], "structure": {"cell": {"a": 9.611, "b": 10.575, "c": 10.69}, "sites": [["La", "8l", 0, 0.3123, 0.2392], ["La", "8m", 0.193, 0, 0.1691], ["La", "8n", 0.2827, 0.3236, 0], ["Cu", "4g", 0, 0.1689, 0], ["Cu", "4i", 0, 0, 0.3815], ["Al", "2b", 0, 0.5, 0.5], ["Al", "2d", 0.5, 0, 0.5]], "relaxed_in": "r²SCAN", "starting_structure": "a calculated one from the Alexandria database"}, "values": {"plasma_frequency_eV": 1.91, "rms_fermi_velocity_1e5_m_per_s": 1.83, "resistivity_times_mean_free_path_1e-16_ohm_m2": 26.8, "lowest_plasma_frequency_eV": 1.83, "highest_plasma_frequency_eV": 2.01, "resistivity_times_mean_free_path_along_best_axis_1e-16_ohm_m2": 24.4, "resistivity_times_mean_free_path_along_worst_axis_1e-16_ohm_m2": 29.5}, "ground_state": {"method": "r²SCAN", "program": "dft", "energy_above_hull_meV_per_atom": 47, "magnetic_order": "none"}, "notes_on_the_results": {"notes": ["The plasma frequency is 2.01 eV along a, 1.89 along b and 1.83 along c, with a root mean square of 1.91. On their own k-mesh, these sums have 1.26 states per eV and atom at the Fermi level.", "The resistivity times λ is 24.4 × 10⁻¹⁶ Ω m² along a, 26.9 along b and 29.5 along c, with a harmonic mean of 26.8."]}, "run_times": {"this_property": ["r²SCAN single point with band energies, 10 runs (18 atoms, 96 k-points): from 15 s (bands at 30 k-points) to 2.4 min (bands at 320 k-points) on 16 vCPUs, summing to 12 min.", "BoltzTraP2, band interpolation and Boltzmann transport, 5 runs (18 atoms): from 5 s (13 bands, 30 irreducible k-points) to 18 s (14 bands, 1,148 irreducible k-points) on 4 vCPUs (AMD EPYC), summing to 40 s.", "Together these used 3.1 vCPU-hours."]}}